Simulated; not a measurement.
{"formula": "NaLa2USe6", "space_group": "R3", "property": "effective masses", "method": {"name": "r²SCAN+rVV10 without spin–orbit coupling or phonons, as the bare bands' conductivity masses, averaged over each edge's carriers at 300 K", "program": "The DFT code and BoltzTraP2 26.3.1"}, "notes": ["A carrier's mass is the harmonic mean over directions.", "The distance to the next band is the least at one k-point, among the states within 0.1 eV of the edge.", "The moments are held in their order, which a real crystal may have lost at 300 K. Another order, even of nearly the same energy, can halve or double a heavy mass.", "Values are capped at 50 mₑ. A heavier mass is only rough, and the interpolation's noise can make it far too light.", "In reality an actinide's 5f bands are much changed by spin–orbit coupling and by correlation, which are left out, so the figures for any edge that is made of them are only a rough guide.", "The remaining notes are on the crystal's structure and ground state.", "A partly filled 5f shell has several states in r²SCAN, and a calculation can end in one that is up to 0.1 eV per atom above the lowest, with another gap and another ranking of the magnetic orders.", "The ground state's moments on uranium are the spins alone, without the orbital moments that spin–orbit coupling brings. The real moments on uranium, and their order, may be quite different, or they may vanish.", "r²SCAN puts the filled 5f levels of uranium too high and the empty ones too low, so the real gap may be much wider than r²SCAN's.", "With spin–orbit coupling a gap in r²SCAN+rVV10 is usually too narrow, so it needn't be nearer the real one than the gap without.", "r²SCAN+rVV10 can choose the wrong magnetic order, or give one to a crystal that really has none."], "caution": "Some of these results are doubtful; see the notes after them.", "values": {"electron_mass_mₑ": 12, "electron_masses_by_direction_mₑ": {"in the ab plane": 8.4, "along c": "over 50"}, "electron_density_of_states_mass_mₑ": 12, "effective_density_of_conduction_states_at_300_K_per_cm3": 1e+21, "distance_to_the_next_conduction_band_of_its_spin_eV": 0.01, "hole_mass_mₑ": "over 50", "hole_masses_by_direction_mₑ": {"in the ab plane": "over 50", "along c": "over 50"}, "hole_density_of_states_mass_mₑ": 24, "effective_density_of_valence_states_at_300_K_per_cm3": 3e+21, "distance_to_the_next_valence_band_of_its_spin_eV": 0.28}, "structure": {"cell": {"a": 7.42, "c": 19.136}, "sites": [["Na", "3a", 0, 0, 0], ["La", "3a", 0, 0, 0.2072], ["La", "3a", 0, 0, 0.7188], ["U", "3a", 0, 0, 0.5125], ["Se", "9b", 0.0104, 0.7178, 0.6028], ["Se", "9b", 0.0466, 0.3314, 0.1029]], "relaxed_in": "r²SCAN+rVV10", "starting_structure": "a calculated one from the Alexandria database"}, "ground_state": {"method": "r²SCAN+rVV10", "program": "dft", "energy_above_hull_meV_per_atom": 115, "magnetic_order": "antiferromagnetic"}, "notes_on_the_results": {"notes": ["Electrons: 8.36 mₑ in the ab plane and 88 along c, with a harmonic mean of 12.0. Their density-of-states mass, with all bands and valleys, is 11.7 mₑ. At the edge's own wavevector, the next band of its spin lies 0.08 eV higher. Among the states within 0.1 eV of the edge, that vertical distance falls to about 0.01 eV.", "Holes: 1400 mₑ in the ab plane and 2300 along c, with a harmonic mean of 1600. Their density-of-states mass, with all bands and valleys, is 24.0 mₑ. At the edge's own wavevector, the next band of its spin lies 0.34 eV lower. Among the states within 0.1 eV of the edge, that vertical distance falls to about 0.28 eV.", "The gap of these bands, 1.39 eV, is well under HSE06's, 2.34, so their edges may be other states than the real ones, or have other shapes.", "The magnetic cell is twice as large as the crystal's primitive cell. That folds the bands, so the next band can be the same one, brought from another wavevector.", "The remaining notes are on the crystal's structure and ground state.", "The ground state's band edges weren't searched for again with spin–orbit coupling, so its gap with that may be too wide."], "on_the_method": {"known_error": "We have no test on magnets or on bands as narrow as its electrons' and holes', whose masses depend strongly on the functional, and whose real carriers often hop as small polarons."}}, "run_times": {"this_property": ["r²SCAN+rVV10 single point with band energies, 5 runs (20 atoms, 64 k-points, spin-polarised): from 35 s (bands at 1 k-point) to 11 min (bands at 320 k-points) on 16 vCPUs (Intel Xeon), summing to 27 min.", "BoltzTraP2, band interpolation and Boltzmann transport (20 atoms, 22 bands, 99 irreducible k-points): 4 s on 4 vCPUs (AMD EPYC).", "Together these used 7.2 vCPU-hours."]}}